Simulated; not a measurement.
{"fragment": "cyclo[CH2CH2CHCHCH]", "formula": "C5H7", "face": "Ru(0001)", "about": "Part of a network of reactions for the thermal atomic layer deposition of Ru on itself. The slab was cut from the crystal at rev-vdW-DF2's lattice (a = 2.711, c = 4.276 Å), and is 6.4 Å thick, with its lowest 50% of atoms held. In rev-vdW-DF2's tests of this slab with Cl, CO and an adatom, a finer k-mesh than the energies' moved an energy of adsorption by up to 0.01 eV (0.5%), a wider cell (where the site was the same) by 0.01 eV (0.6%), and more held layers by 0.07 eV (3.3%), where the percentages are of those energies' mean size.", "method": "Plane-wave PAW DFT. rev-vdW-DF2 made the structures and vibrations, from starts that learned potentials proposed, and r²SCAN+rVV10, optB88-vdW and RPBE are single points on those structures. optB88-vdW is close kin to rev-vdW-DF2, so their agreement shows little, and RPBE has no dispersion, so it binds large fragments too weakly. A star marks what is adsorbed. Each fragment is alone in its cell on a clean face, where a film that grows is crowded and rough. Energies are electronic, with no zero-point energy unless they say so. The slab is Ru64, with its lowest 32 atoms held, in a cell of 1.02 nm² by 22.5 Å, with a dipole correction. Its k-mesh is 2×2 shifted for structures and 3×3 shifted for energies, which are extrapolated from a Gaussian smearing of 0.2 eV. Each energy had a search for lower electronic states. rev-vdW-DF2's also tested for a magnet, and the other methods have spin only where it found one. Free molecules and solids were relaxed in rev-vdW-DF2 too, in cells and meshes of their own, and each method has one cutoff for them and the slab. Atoms count as bonded within 1.22 times the sum of their covalent radii plus 0.1 Å, and hollows of different stacking aren't told apart. Wavenumbers are with the slab held still, so by the reduced mass the stretch of a bond to one of its atoms is too low, by up to about half where that atom is much the lighter.", "search": "The learned potential PET-MAD relaxed 64 starts, which were made by docking it at random sites. It then tried 32 changes to the lowest. Another learned potential relaxed 96 more starts. DFT relaxed 5 of the proposed structures.", "known_errors": ["Against 9 binding energies of H, O and small molecules on Ru, Rh and Ir, derived from measurements, the mean absolute error was 0.33 eV (29% of the mean size) in rev-vdW-DF2, 0.49 (43%) in r²SCAN+rVV10, 0.33 (29%) in optB88-vdW and 0.29 (25%) in RPBE. In rev-vdW-DF2, all of them were too strong. RPBE's error is mostly that of NH₃ and two alkanes, which it binds too weakly or not at all. In rev-vdW-DF2, 7 differences between them of over 0.2 eV (0.61 on average) were 25% off, and 100% had the right sign. So rev-vdW-DF2 missed our pass mark (0.2 eV and 25%, with differences under 50% off and 85% right in sign). Trends between faces are barely tested. No measured case had a halogen, a precursor or a large ligand, or was on Mo or a compound.", "A random 75 early fragments were searched again, about three times as hard and from another seed. In rev-vdW-DF2 that found a state over 0.1 eV lower (3% of a mean formation energy) in 6 of them, by at most 0.8 eV. The larger ones among them had had about 50 to 65 starts on PET-MAD, where later ones have 112."], "first_starts_that_became_something_else_on_PET-MAD": {"cyclo[CCH2CH2CHCH]* + H*": 4}, "formation_energy_eV": {"reaction": "5 CH4(g) → cyclo[CH2CH2CHCHCH]* + 6.5 H2(g)", "rev-vdW-DF2": 3.5, "r²SCAN+rVV10": 3.86, "optB88-vdW": 3.62, "RPBE": 5.51, "range": "2.01 eV, 49% of their mean size (0.36 eV without RPBE)", "signs": "agree"}, "in_rev-vdW-DF2": {"bonded": "C to 3 Ru; C to 1 Ru (×2); H to 1 Ru", "bonds_to_the_slab_Å": {"C1–Ru(s)": [2.4, 2.45, 2.52], "C3–Ru(s)": [2.15], "H6–Ru(s)": [2.0], "C11–Ru(s)": [2.17]}, "own_bonds_Å": {"C1–C3": 1.47, "C3–C5": 1.53, "C5–H6": 1.14, "C5–C8": 1.54, "C1–C11": 1.45, "C8–C11": 1.52}, "bader_charge_e": -0.31, "bader_charges_e": {"C1": -0.19, "C3": -0.14, "C5": 0.02, "C8": 0.05, "C11": -0.13}, "work_function_eV": {"clean": 5.3, "with_it": 4.42}, "d_band_centre_of_the_bonded_atoms_when_clean_eV": -1.46, "largest_move_of_a_slab_atom_Å": 0.07, "wavenumbers_cm-1": "84 97 141 210 256 297 413 513 645 705 764 804 835 876 891 925 948 987 1008 1031 1060 1151 1176 1207 1237 1276 1307 1417 1430 2421 2650 2895 2964 2972 3024 3036", "poses_and_their_eV_above_it_on_the_structures_mesh": [["C to 3 Ru; C to 1 Ru (×2); H to 1 Ru", 0.0], ["C to 2 Ru; C to 1 Ru (×2); H to 1 Ru", 0.03], ["C to 1 Ru (×2); C to 2 Ru; H to 1 Ru", 0.3]], "structure_Å": "C1 0.00 0.00 1.90; H2 -1.03 0.43 2.05; C3 0.25 -1.42 2.15; H4 -0.53 -1.99 2.67; C5 1.68 -1.52 2.69; H6 2.43 -1.97 1.96; H7 1.77 -2.22 3.53; C8 2.10 -0.08 3.04; H9 1.89 0.12 4.11; H10 3.17 0.11 2.87; C11 1.17 0.80 2.21; H12 1.03 1.84 2.53; Ru(s) -0.01 -1.70 0.04; Ru(s) -1.42 0.69 0.02; Ru(s) 1.34 0.72 0.05; Ru(s) 2.69 -1.69 0.00"}, "run_times": ["a search for a fragment's poses with the learned potential PET-MAD (76 atoms): 209 s on 16 vCPUs (AMD EPYC).", "relaxations with a learned potential, and not DFT (76 atoms): 14 s on one shared H100.", "rev-vdW-DF2 relaxation of a slab, 6 runs (64 to 76 atoms): 29 to 104 s each on 16 vCPUs (AMD EPYC).", "rev-vdW-DF2 single point on a slab, with a search for lower electronic states, 4 runs (64 to 76 atoms): 16 to 310 s each on 16 vCPUs (AMD EPYC).", "r²SCAN+rVV10 single point on a slab, with a search for lower electronic states, 2 runs (64 to 76 atoms): 105 to 130 s each on 16 vCPUs (AMD EPYC).", "optB88-vdW single point on a slab, with a search for lower electronic states, 2 runs (64 to 76 atoms): 32 to 38 s each on 16 vCPUs (AMD EPYC).", "RPBE single point on a slab, with a search for lower electronic states, 2 runs (64 to 76 atoms): 24 to 56 s each on 16 vCPUs (AMD EPYC).", "rev-vdW-DF2 force constants of an adsorbate by finite differences in the DFT code, 2 runs (76 atoms): 388 to 590 s each on 16 vCPUs (AMD EPYC)."]}